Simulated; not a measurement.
{"formula": "LiSi2BO6", "space_group": "Ibam", "property": "relaxed structure and formation energy", "method": {"name": "r²SCAN", "program": "dft", "known_error": "On oxides and halides in our tests, it missed measured formation enthalpies by 0.07 eV per atom and volumes by 1% on average. Its competing phases and elements may have used any of our builds. Put on one zero, their energies agreed within 0.13 meV per atom in nine of ten, but about one magnetic run in fifty ended in another state."}, "notes": ["A learned potential took the relaxation's first steps, and DFT finished it. No distortion of lower symmetry was looked for, except any that an order of spins or orbitals brings, so the crystal may be unstable against one.", "The hull is built from a list of measured and predicted phases of these elements, in the same method. Most of those were relaxed by a learned potential and then loosely by DFT, which in a few left the potential's cell as it was.", "A label such as O1 counts that element's sites, in the structure's order.", "The formation energy is relative to bcc Li, diamond Si, α-rhombohedral B and O₂ molecules.", "The gap in r²SCAN is typically 20 to 30% too narrow, by our tests."], "values": {"formation_energy_eV_per_atom": -2.834, "energy_above_hull_meV_per_atom": 13, "cohesive_energy_eV_per_atom": 6.25, "band_gap_eV": 6.0, "gap_is_direct": false, "least_direct_gap_eV": 6.3, "density_g_per_cm3": 2.49, "volume_Å3_per_atom": 11.34, "magnetic_order": "none", "dimensions_of_bonding": 3, "is_polar": false, "nearest_neighbours_Å": {"B–O": 1.47, "Si–O": 1.61, "Li–O": 1.97}, "neighbours": {"Li": "4 O at 1.97 Å [LiO₄, with angles of 71, 131 and 132°]", "Si": "4 O (3 at 1.61 and 1 at 1.62 Å) [SiO₄ tetrahedron, angles 105 to 113°]", "B": "4 O at 1.47 Å", "O1": "2 Si at 1.61 and 1.62 Å (150° apart)", "O2": "1 B at 1.47 Å, 1 Si at 1.61 Å (B–O–Si 144°) and 1 Li at 1.97 Å"}, "shortest_distances_of_other_pairs_Å": {"Si–Si": 3.12, "Li–Si": 3.12}, "lowest_mixture_of_other_formulas": [{"formula": "LiSiBO4", "space_group": "I-4", "share_of_atoms": 0.7, "formation_energy_eV_per_atom": -2.773, "structure_is_from": "the Materials Project"}, {"formula": "SiO2", "space_group": "P3_221", "share_of_atoms": 0.3, "formation_energy_eV_per_atom": -3.021, "structure_is_from": "the Materials Project"}], "energy_above_that_mixture_meV_per_atom": 13}, "measured": ["Measured on LiSi2BO6 (P21): volume 11.12 Å³/atom (diffraction)."], "structure": {"cell": {"a": 5.05, "b": 10.49, "c": 8.563}, "sites": [["Li", "4a", 0, 0, 0.25], ["Si", "8j", 0.2025, 0.3372, 0], ["B", "4b", 0.5, 0, 0.25], ["O", "8j", -0.0018, 0.7821, 0], ["O", "16k", 0.1815, 0.4226, 0.1559]], "relaxed_in": "r²SCAN", "before_relaxation": {"source": "a calculated one from the Alexandria database", "space_group": "Ibam", "cell": {"a": 5.156, "b": 10.648, "c": 8.635}, "sites": [["Li", "4a", 0, 0, 0.25], ["Si", "8j", 0.19, 0.3375, 0], ["B", "4b", 0.5, 0, 0.25], ["O", "8j", 0.022, 0.7748, 0], ["O", "16k", 0.1799, 0.4233, 0.156]]}}, "notes_on_the_results": {"notes": ["Through its 4 O, Li shares edges with 2 B, and corners with 4 Si. Through its 4 O, Si shares corners with 2 Li, 2 Si (Si–O–Si 150°) and 2 B. Through its 4 O, B shares edges with 2 Li, and corners with 4 Si.", "Another structure of this formula, a measured one (COD 1511474) in space group P2_1, lies 12 meV per atom below the crystal. That structure has a formation energy of −2.846 eV per atom and 11.0 Å³ per atom, and is listed with 80 atoms in its primitive cell. On its own mesh of k-points, that structure's gap is 6.4 eV in r²SCAN.", "No moments survive from a start with parallel spins.", "The band gap is indirect, from the zone-boundary point k = (0, 1, 0) to Γ. The least direct gap lies at Γ. Here k is in the reciprocal axes of the conventional cell."]}, "run_times": {"relaxation_and_ground_state": ["The learned potential PET-MAD, first guess at the structure, which DFT may not use (20 atoms): 8 s on 4 vCPUs (AMD EPYC).", "r²SCAN single point, 2 runs (20 atoms): 18 s (45 k-points, spin-polarised) and 25 s (192 k-points) on 4 vCPUs (Intel Xeon).", "r²SCAN relaxation (20 atoms, 45 k-points, 6 steps): 20 s on 4 vCPUs (Intel Xeon).", "r²SCAN single point with band energies (20 atoms, 45 k-points, bands at 54 k-points): 6 s on 16 vCPUs (Intel Xeon).", "r²SCAN single point with band energies (20 atoms, 45 k-points, bands at 8 k-points): 13 s on 4 vCPUs (Intel Xeon).", "Together these used 7.2 vCPU-minutes."]}}